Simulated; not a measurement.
{"material": "amorphous Ge₀.₉Si₀.₁O₂ on 4H-SiC", "family": "amorphous insulators on GaN and silicon carbide", "design": {"channel": "4H-SiC", "host": "Ge", "guest": "Si", "share": 0.1, "nitrogen": 0}, "what": "band alignment of amorphous Ge₀.₉Si₀.₁O₂ on 4H-SiC(0001)", "method": "The line-up is the mean of 10 stacks in r²SCAN, and the insulator's edges are the median of 6 vibrating cells in dielectric-dependent PBE0. All were quenched with the learned potential PET-MAD. The channel's edges are HSE06's, with spin–orbit coupling. The code is our DFT code, but for the channel's lattice and spin–orbit shift and the permittivity, which are VASP's. The interfaces are abrupt, with no interlayer. A stack has a gap if r²SCAN gives it over 0.3 eV at its one k-point. The others are averaged in, and the barriers are unsound if they are the majority. The optical permittivity is from r²SCAN in VASP.", "check_against_measurements": {"summary": "Barriers for holes were compared with 18 photoemission values from three groups, mostly of simple oxides on GaN. A change of insulator within one group's values was 0.63 eV off, against 1.03 eV for predicting no change, but among the metal oxides alone it was hardly better than predicting no change. Barriers for electrons failed the same check (1.6 eV off, no better than no change), and oxynitrides, the interface's own dipole and the other properties are unchecked.", "properties": {"barrier for holes": {"bar": "missed, with an error in a change of 0.63 eV, where 0.5 was allowed and predicting no change gives 1.03", "least_change_taken_as_resolved": "0.65 eV"}}, "failed": {"barrier for electrons": "an error in a change of 1.63 eV, against a bar of 0.50 and 1.60 for predicting no change"}}, "known_limit": "Against 12 measured cases on GaN and SiC, ten of this method's conduction edges were within about 0.8 eV, as often high as low. MgO's was about 3 eV too low, and that of an oxide of Al and Ti 1.5 eV too high. So a change in the barrier for electrons between insulators was no better than predicting none.", "caveats": ["By our own rule, a cell is partly crystallised if its cations' strongest Bragg peak is over half a perfect crystal's. Glassy ones have 0.15 to 0.4 of it, and some lie between.", "The hybrid's gaps of these glasses can miss those of real films by about 2 eV either way. Silica's is 9.9 eV against a measured 8.9 (Afanas'ev and Stesmans, 2000), and MgO's barriers on GaN are 2.3 eV for holes and 0.1 for electrons, against a measured 1.2 and 2.8 (Supardan and colleagues, 2019)."], "percent_of_stacks_with_a_gap": 100.0, "channel_gap_ev": 3.137, "values": {"electron_barrier_ev": 0.194, "hole_barrier_ev": 3.931, "insulator_gap_ev": 7.262, "density_g_cm3": 3.483, "optical_permittivity": 2.513}, "standard_errors_of_sampling": {"electron_barrier_ev": 0.117, "hole_barrier_ev": 0.123, "insulator_gap_ev": 0.094, "density_g_cm3": 0.043, "optical_permittivity": 0.023}, "partly_crystallised_but_counted_with_the_rest": {"stacks": "0 of 10", "cells_of_the_glass": "0 of 6"}, "definitions": "The barrier for holes is the channel's valence edge less the insulator's, and that for electrons is the insulator's conduction edge less the channel's. By our own rule, the glass's valence edge passes over one filled level for every 20 anions, which in oxides usually puts it 0.2 to 0.7 eV under the highest, and with nitrogen can put it further. Its conduction edge passes over up to as many empty levels that are spread over fewer than ten atoms.", "run_times": ["r²SCAN and HSE06 on the channel's crystal in our DFT code (8 atoms): 8 s on 16 vCPUs (Intel Xeon).", "melt, quench and vibrations of the glass with PET-MAD, 6 runs (114 atoms): 1,705 to 5,040 s each on 4 vCPUs (AMD EPYC, Intel Xeon).", "r²SCAN relaxation of the glass in our DFT code, 6 runs (114 atoms): 172 to 354 s each on 16 vCPUs (AMD EPYC, Intel Xeon).", "levels of the glass in our DFT code, once with HSE06 and twice with dielectric-dependent PBE0, 6 runs (114 atoms): 438 to 730 s each on 16 vCPUs (AMD EPYC, Intel Xeon).", "melt and quench of the insulator on the channel with PET-MAD, 10 runs (288 atoms): 1,258 to 2,135 s each on 16 vCPUs (AMD EPYC).", "r²SCAN relaxation of the stack in our DFT code, 10 runs (384 atoms): 231 to 1,020 s each on 16 vCPUs (Intel Xeon)."]}